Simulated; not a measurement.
{"layers_of": "CH2CHCH2", "formula": "C3H5", "series": "Only the coverage changes.", "face": "PtSi(011)", "about": "Part of a network of reactions for the thermal atomic layer deposition of PtSi on itself. The slab was cut from the crystal at rev-vdW-DF2's lattice (a = 5.657, b = 3.626, c = 5.967 Å), and is 8.2 Å thick, with its lowest 50% of atoms held and Si outermost. In rev-vdW-DF2 it had the lowest surface energy of 37 endings of 9 low-index faces that aren't polar, each in its smallest cell, at chemical potentials midway between those of the film's equilibria with its two neighbouring solids. In rev-vdW-DF2's tests of this slab with Cl, CO and an adatom, a finer k-mesh than the energies' moved an energy of adsorption by up to 0.02 eV (1.4%), and more held layers by 0.11 eV (9.7%), where the percentages are of those energies' mean size.", "method": "Plane-wave PAW DFT in our DFT code. rev-vdW-DF2 made the structures and vibrations, from starts that learned potentials proposed, and r²SCAN+rVV10, optB88-vdW and RPBE are single points on those structures. optB88-vdW is close kin to rev-vdW-DF2, so their agreement shows little. RPBE has no dispersion, so it binds large fragments too weakly, to the slab and to each other. A star marks what is adsorbed. Energies are electronic, with no zero-point energy unless they say so. PET-MAD ran with D3 dispersion. The slab is Pt48Si48, with its lowest 48 atoms held, in a cell of 1.58 nm² by 27.5 Å, with a dipole correction. Its k-mesh is 2×2 shifted for structures and 2×2 shifted for energies, which are extrapolated from a Gaussian smearing of 0.2 eV. Each energy had a search for lower electronic states. rev-vdW-DF2's also tested for a magnet, and the other methods have spin only where it found one. Each layer is the lowest that was found with every copy whole and touching the slab, and with no atom of the slab over about 1.8 Å from its site. It has to repeat with the cell, so an order that doesn't fit is missed. Copies may not come within bonding distance, of about 1.25 single bonds, except by metal, Si or B atoms, or as bare P. Nothing here tests a layer against breaking up, or against a compound of the film.", "known_errors": ["Against 9 binding energies of H, O and small molecules on Ru, Rh and Ir, derived from measurements, the mean absolute error was 0.33 eV (29% of the mean size) in rev-vdW-DF2, 0.49 (43%) in r²SCAN+rVV10, 0.33 (29%) in optB88-vdW and 0.29 (25%) in RPBE. In rev-vdW-DF2, all of them were too strong. RPBE's error is mostly that of NH₃ and two alkanes, which it binds too weakly or not at all. In rev-vdW-DF2, 7 differences between them of over 0.2 eV (0.61 on average) were 25% off, and 100% had the right sign. So rev-vdW-DF2 missed our pass mark (0.2 eV and 25%, with differences under 50% off and 85% right in sign). Trends between faces are barely tested. No measured case had a halogen, a precursor or a large ligand, or was on Mo or a compound.", "Against the 7 densest layers seen in vacuum on Ru and Rh, the mean absolute error was 0.10 of a layer (17% of the mean size) in rev-vdW-DF2, 0.14 (23%) in r²SCAN+rVV10, 0.10 (17%) in optB88-vdW and 0.08 (14%) in RPBE. Ours end where one more molecule binds by under 30 kT, partly at assumed temperatures, and Cl's and Br's were 56% and 31% too dense in rev-vdW-DF2, though slow sticking may limit the measured ones. Against 2 measured falls of binding with coverage on Ru, the mean absolute error was 0.18 eV (41% of the mean size) in rev-vdW-DF2, 0.15 (34%) in r²SCAN+rVV10, 0.18 (40%) in optB88-vdW and 0.07 (16%) in RPBE. So rev-vdW-DF2 met our pass mark (20% in the layers, and 0.2 eV and 50% in the falls). No measured case was of a large ligand, or on Mo or a compound.", "For 42 random fragments and faces, a search twice as long from another seed differed by 0.010 eV a copy on average over 216 counts (4% of their mean change with coverage), and 0.24 at worst, where no atom of the slab had moved by over 0.8 Å. Where one had, it was 0.037 eV a copy on average over 69 counts (11% of their mean change with coverage), and 0.23 at worst.", "In 54 random cases with no spin in the narrower cells, VASP's r²SCAN+rVV10 gave the changes in a copy's mean energy with coverage within 0.011 eV of this program's on average (2.4% of their mean size), and 0.05 eV at worst."], "search": "At each count the learned potential PET-MAD began 48 to 128 relaxations, of ordered and random arrangements and of changes to the lowest. Another learned potential also ranked the lowest, with short anneals. DFT relaxed up to 4 of each count, and a lower one may exist.", "reaction": "3 CH4(g) → CH2CHCH2* + 3.5 H2(g)", "how_to_read": "A further copy's energy is the mean for those added since the row before. Structures have z from the clean slab's highest atom, and leave out H. Distances between copies leave out H.", "clean_face_in_rev-vdW-DF2": {"sides_Å": [[13.3, 0.0], [-5.96, 11.88]], "repeats_of_its_smallest_cell": 4, "work_function_eV": 5.07, "highest_atoms_Å": "Si 3.23 7.17 -1.88; Si -1.58 10.14 -1.88; Si 8.04 4.20 -1.88; Si -0.44 1.22 -1.88; Si 4.39 10.55 -1.88; Si 5.53 1.64 -1.88; Si 9.20 7.59 -1.88; Si 0.72 4.61 -1.88; Pt 5.21 8.37 -1.12; Pt 0.40 11.34 -1.12; Pt 10.02 5.40 -1.12; Pt 1.54 2.43 -1.12; Pt 10.53 0.98 -1.12; Pt 5.72 3.95 -1.12; Pt -3.91 9.89 -1.12; Pt 0.90 6.92 -1.12; Pt 7.83 1.90 -0.97; Pt 3.02 4.87 -0.96; Pt 6.69 10.82 -0.96; Pt -1.80 7.84 -0.97; Pt 2.43 9.34 -0.97; Pt 3.58 0.42 -0.97; Pt 7.24 6.37 -0.97; Pt -1.24 3.40 -0.97; Si 0.15 9.08 0.00; Si 1.30 0.17 0.00; Si 4.96 6.11 0.00; Si 9.77 3.14 0.00; Si 2.66 11.63 0.00; Si 3.81 2.72 0.00; Si 7.48 8.66 0.00; Si -1.00 5.69 -0.01"}, "layers": [{"copies": 1, "per_nm²": 0.6, "each_further_copy_eV": {"rev-vdW-DF2": 1.71, "r²SCAN+rVV10": 1.74, "optB88-vdW": 1.76, "RPBE": 2.68, "range": "0.97 eV, 49% of their mean size (0.05 eV without RPBE)", "signs": "agree"}, "in_rev-vdW-DF2": {"copies_by_their_bonds": {"C to 1 Pt; C to 1 Si (×2)": 1}, "bonds_to_the_slab_Å": {"C–Pt": "2.35", "C–Si": "1.90 to 1.91"}, "mean_bader_charge_e": -1.17, "work_function_eV": 4.69, "largest_move_of_a_slab_atom_Å": 0.09, "structure_Å": "C 7.83 11.82 1.64; C 6.86 10.68 1.38; C 7.33 9.28 1.73"}}, {"copies": 3, "per_nm²": 1.9, "each_further_copy_eV": {"rev-vdW-DF2": 1.75, "r²SCAN+rVV10": 1.79, "optB88-vdW": 1.8, "RPBE": 2.74, "range": "0.99 eV, 49% of their mean size (0.05 eV without RPBE)", "signs": "agree"}, "mean_of_all_copies_eV": {"rev-vdW-DF2": 1.74, "r²SCAN+rVV10": 1.77, "optB88-vdW": 1.78, "RPBE": 2.72}, "in_rev-vdW-DF2": {"copies_by_their_bonds": {"C to 1 Pt; C to 1 Si (×2)": 3}, "bonds_to_the_slab_Å": {"C–Pt": "2.33 to 2.34", "C–Si": "1.90 to 1.91"}, "to_the_nearest_other_copy_Å": "4.62 to 4.63", "mean_bader_charge_e": -1.22, "work_function_eV": 4.1, "largest_move_of_a_slab_atom_Å": 0.12, "structure_Å": "C -0.67 8.84 1.61; C -1.63 7.69 1.35; C -1.14 6.30 1.71; C 8.96 2.92 1.61; C 8.01 1.76 1.36; C 8.51 0.37 1.73; C 4.18 5.86 1.65; C 3.21 4.73 1.38; C 3.68 3.32 1.73"}}, {"copies": 4, "per_nm²": 2.5, "each_further_copy_eV": {"rev-vdW-DF2": 1.83, "r²SCAN+rVV10": 1.88, "optB88-vdW": 1.87, "RPBE": 2.84, "range": "1.01 eV, 48% of their mean size (0.05 eV without RPBE)", "signs": "agree"}, "mean_of_all_copies_eV": {"rev-vdW-DF2": 1.76, "r²SCAN+rVV10": 1.8, "optB88-vdW": 1.81, "RPBE": 2.75}, "in_rev-vdW-DF2": {"copies_by_their_bonds": {"C to 1 Pt; C to 1 Si (×2)": 4}, "bonds_to_the_slab_Å": {"C–Pt": "2.32 to 2.33", "C–Si": "1.91 to 1.92"}, "to_the_nearest_other_copy_Å": "4.60 to 4.61", "mean_bader_charge_e": -1.24, "work_function_eV": 3.85, "largest_move_of_a_slab_atom_Å": 0.11, "structure_Å": "C 4.15 5.88 1.62; C 3.20 4.72 1.36; C 3.69 3.33 1.73; C -0.67 8.85 1.62; C -1.62 7.70 1.36; C -1.13 6.30 1.73; C 7.83 11.81 1.62; C 6.87 10.66 1.37; C 7.36 9.27 1.73; C 8.97 2.90 1.62; C 8.01 1.75 1.36; C 8.50 0.36 1.73"}}, {"copies": 5, "per_nm²": 3.2, "each_further_copy_eV": {"rev-vdW-DF2": 2.45, "r²SCAN+rVV10": 2.73, "optB88-vdW": 2.22, "RPBE": 3.2, "range": "0.98 eV, 37% of their mean size (0.51 eV without RPBE)", "signs": "agree"}, "mean_of_all_copies_eV": {"rev-vdW-DF2": 1.9, "r²SCAN+rVV10": 1.99, "optB88-vdW": 1.89, "RPBE": 2.84}, "in_rev-vdW-DF2": {"copies_by_their_bonds": {"C to 1 Pt; C to 1 Si (×2)": 3, "C to 1 Si": 2}, "bonds_to_the_slab_Å": {"C–Pt": "2.33", "C–Si": "1.90 to 1.93"}, "to_the_nearest_other_copy_Å": "3.78 to 4.17", "mean_bader_charge_e": -0.99, "work_function_eV": 4.02, "largest_move_of_a_slab_atom_Å": 0.12, "structure_Å": "C 8.20 5.44 2.54; C 8.22 4.17 2.11; C 9.44 3.37 1.82; C -0.67 8.83 1.63; C -1.62 7.68 1.36; C -1.10 6.29 1.71; C 7.85 11.81 1.63; C 6.89 10.65 1.38; C 7.38 9.25 1.72; C 4.15 5.86 1.62; C 3.19 4.71 1.36; C 3.68 3.32 1.73; C 2.95 11.36 1.85; C 1.69 11.62 2.61; C 1.54 12.53 3.58"}}, {"copies": 6, "per_nm²": 3.8, "each_further_copy_eV": {"rev-vdW-DF2": 2.41, "r²SCAN+rVV10": 2.7, "optB88-vdW": 2.17, "RPBE": 3.21, "range": "1.04 eV, 40% of their mean size (0.53 eV without RPBE)", "signs": "agree"}, "mean_of_all_copies_eV": {"rev-vdW-DF2": 1.98, "r²SCAN+rVV10": 2.11, "optB88-vdW": 1.93, "RPBE": 2.9}, "in_rev-vdW-DF2": {"copies_by_their_bonds": {"C to 1 Si": 4, "C to 1 Pt; C to 1 Si (×2)": 2}, "bonds_to_the_slab_Å": {"C–Pt": "2.33 to 2.34", "C–Si": "1.90 to 1.92"}, "to_the_nearest_other_copy_Å": "3.52 to 3.83", "mean_bader_charge_e": -0.83, "work_function_eV": 4.15, "largest_move_of_a_slab_atom_Å": 0.1, "structure_Å": "C 7.37 9.24 1.71; C 6.87 10.64 1.37; C 7.82 11.78 1.64; C 3.31 7.99 3.01; C 3.39 6.90 2.23; C 4.65 6.22 1.83; C 8.52 5.42 2.88; C 8.36 4.32 2.14; C 9.42 3.33 1.82; C -1.12 6.27 1.71; C -1.64 7.66 1.36; C -0.69 8.82 1.63; C 3.55 0.50 3.25; C 4.31 1.05 2.30; C 4.22 2.46 1.84; C 1.72 12.35 3.68; C 1.86 11.49 2.67; C 3.07 11.34 1.81"}}, {"copies": 8, "per_nm²": 5.1, "each_further_copy_eV": {"rev-vdW-DF2": 2.5, "r²SCAN+rVV10": 2.78, "optB88-vdW": 2.23, "RPBE": 3.42, "range": "1.19 eV, 44% of their mean size (0.55 eV without RPBE)", "signs": "agree"}, "mean_of_all_copies_eV": {"rev-vdW-DF2": 2.11, "r²SCAN+rVV10": 2.27, "optB88-vdW": 2.01, "RPBE": 3.03}, "in_rev-vdW-DF2": {"copies_by_their_bonds": {"C to 1 Si": 8}, "bonds_to_the_slab_Å": {"C–Si": "1.91"}, "to_the_nearest_other_copy_Å": "3.47 to 3.48", "mean_bader_charge_e": -0.62, "work_function_eV": 4.33, "largest_move_of_a_slab_atom_Å": 0.06, "structure_Å": "C 2.99 9.50 3.38; C 3.50 10.15 2.33; C 3.01 11.47 1.83; C 4.14 0.59 3.38; C 4.65 1.24 2.33; C 4.16 2.56 1.83; C -0.68 3.56 3.38; C -0.16 4.21 2.33; C -0.65 5.53 1.83; C 7.81 6.53 3.38; C 8.32 7.18 2.33; C 7.83 8.50 1.83; C -0.15 9.32 1.83; C -1.55 9.17 2.33; C -1.90 8.42 3.38; C 14.29 0.41 1.83; C 12.89 0.26 2.33; C 12.53 -0.49 3.37; C 9.48 3.38 1.83; C 8.08 3.23 2.33; C 7.73 2.48 3.38; C 4.66 6.35 1.83; C 3.26 6.20 2.33; C 2.90 5.45 3.38"}}, {"copies": 10, "per_nm²": 6.3, "each_further_copy_eV": {"rev-vdW-DF2": 4.28, "r²SCAN+rVV10": 4.63, "optB88-vdW": 4.18, "RPBE": 5.82, "range": "1.64 eV, 35% of their mean size (0.45 eV without RPBE)", "signs": "agree"}, "mean_of_all_copies_eV": {"rev-vdW-DF2": 2.54, "r²SCAN+rVV10": 2.75, "optB88-vdW": 2.44, "RPBE": 3.59}, "in_rev-vdW-DF2": {"copies_by_their_bonds": {"C to 1 Si": 8, "C to 1 Pt": 2}, "bonds_to_the_slab_Å": {"C–Pt": "2.23", "C–Si": "1.89 to 1.93"}, "to_the_nearest_other_copy_Å": "3.07 to 3.32", "mean_bader_charge_e": -0.52, "work_function_eV": 4.21, "largest_move_of_a_slab_atom_Å": 0.3, "structure_Å": "C 2.96 8.84 3.76; C 2.29 8.67 2.60; C 2.93 8.45 1.29; C -1.26 3.06 3.73; C -1.63 2.60 2.52; C -0.80 2.58 1.31; C 9.47 7.79 3.39; C 8.78 7.56 2.27; C 7.60 8.36 1.81; C 8.32 2.77 3.86; C 8.16 2.89 2.53; C 8.92 3.82 1.65; C -3.41 11.48 3.80; C -3.94 11.15 2.61; C -4.87 12.03 1.85; C 0.05 10.94 3.63; C -0.28 10.84 2.34; C -0.76 9.60 1.66; C 6.43 5.77 3.71; C 5.82 5.28 2.62; C 4.73 5.98 1.89; C 3.60 3.33 4.04; C 3.18 2.97 2.82; C 4.02 2.26 1.81; C 1.00 6.04 3.52; C 0.52 5.60 2.35; C -0.88 5.84 1.87; C 5.15 11.40 3.35; C 4.55 11.17 2.17; C 3.17 11.66 1.84"}}, {"copies": 12, "per_nm²": 7.6, "mean_of_all_copies_eV": {"rev-vdW-DF2": 2.92, "r²SCAN+rVV10": 3.15, "optB88-vdW": 2.81, "RPBE": 4.07}, "in_rev-vdW-DF2": {"copies_by_their_bonds": {"C to 1 Si": 9, "C to 1 Pt": 3}, "bonds_to_the_slab_Å": {"C–Pt": "2.20 to 2.22", "C–Si": "1.90 to 1.93"}, "to_the_nearest_other_copy_Å": "2.86 to 3.22", "mean_bader_charge_e": -0.5, "work_function_eV": 4.17, "largest_move_of_a_slab_atom_Å": 0.9, "structure_Å": "C 2.70 9.21 3.73; C 2.21 8.82 2.55; C 3.00 8.64 1.33; C -0.80 2.98 3.67; C -1.35 2.67 2.49; C -0.64 2.61 1.21; C 6.29 8.54 4.11; C 7.01 9.07 3.11; C 6.68 8.95 1.67; C 9.30 3.68 4.23; C 8.88 3.37 3.00; C 9.26 4.08 1.75; C 6.50 1.16 3.59; C 6.68 0.88 2.29; C 6.63 1.84 1.17; C -3.48 11.82 3.96; C -3.82 11.39 2.74; C -4.83 12.09 1.89; C -0.61 9.61 4.03; C -0.83 10.07 2.80; C -0.94 9.22 1.59; C -3.91 7.57 1.75; C -4.25 7.00 3.09; C -3.59 7.31 4.21; C 5.75 5.18 3.96; C 5.74 5.27 2.62; C 4.67 5.97 1.84; C 2.88 3.48 4.01; C 2.76 3.40 2.68; C 3.76 2.65 1.84; C 0.59 6.15 3.82; C 0.42 6.05 2.50; C -0.92 5.79 1.87; C 5.22 11.60 3.59; C 4.84 11.71 2.32; C 3.41 11.88 1.92"}}, {"copies": 13, "per_nm²": 8.2, "mean_of_all_copies_eV": {"rev-vdW-DF2": 3.15, "r²SCAN+rVV10": 3.39, "optB88-vdW": 3.04, "RPBE": 4.35}, "in_rev-vdW-DF2": {"copies_by_their_bonds": {"C to 1 Si": 10, "C to 1 Pt": 2, "C to 1 Pt (×3)": 1}, "bonds_to_the_slab_Å": {"C–Pt": "2.14 to 2.32", "C–Si": "1.89 to 1.95"}, "to_the_nearest_other_copy_Å": "2.90 to 3.16", "mean_bader_charge_e": -0.51, "work_function_eV": 4.03, "largest_move_of_a_slab_atom_Å": 0.86, "structure_Å": "C 5.20 5.16 4.27; C 4.89 5.85 3.17; C 5.63 5.73 1.87; C -4.01 7.74 1.68; C -4.35 7.22 3.03; C -3.79 7.66 4.17; C 4.82 12.16 4.52; C 4.68 11.45 3.40; C 4.57 11.99 2.01; C 2.22 8.52 3.83; C 2.48 9.41 2.86; C 3.25 9.17 1.63; C -4.65 11.32 4.17; C -4.36 11.27 2.86; C -4.96 12.22 1.87; C -0.49 3.04 3.71; C -1.23 2.94 2.59; C -0.68 2.70 1.25; C 9.01 3.86 4.03; C 8.47 3.62 2.82; C 8.97 4.17 1.54; C 3.34 2.25 3.93; C 3.77 1.68 2.80; C 4.67 2.28 1.78; C -0.38 6.66 4.23; C -0.27 5.94 3.11; C -1.29 5.91 2.02; C -1.18 10.38 3.72; C -1.18 10.24 2.39; C -0.51 9.10 1.71; C 6.88 0.82 4.15; C 7.79 0.83 3.17; C 7.58 0.57 1.71; C 6.41 8.66 4.00; C 6.10 8.59 2.71; C 6.75 9.31 1.58; C 1.61 6.61 0.94; C 1.65 5.15 0.98; C 2.66 4.36 1.50"}}, {"copies": 14, "per_nm²": 8.9, "mean_of_all_copies_eV": {"rev-vdW-DF2": 3.41, "r²SCAN+rVV10": 3.66, "optB88-vdW": 3.31, "RPBE": 4.68}, "in_rev-vdW-DF2": {"copies_by_their_bonds": {"C to 1 Si": 10, "C to 1 Pt": 2, "C to 1 Pt (×3)": 2}, "bonds_to_the_slab_Å": {"C–Pt": "2.16 to 2.27", "C–Si": "1.92 to 1.95"}, "to_the_nearest_other_copy_Å": "2.73 to 3.08", "mean_bader_charge_e": -0.49, "work_function_eV": 3.86, "largest_move_of_a_slab_atom_Å": 1.65, "structure_Å": "C 8.08 8.29 4.59; C 8.43 8.27 3.30; C 8.04 9.27 2.26; C 1.68 3.43 2.71; C 1.80 4.57 3.69; C 1.53 4.45 5.00; C 11.86 2.16 3.31; C 12.03 1.87 2.00; C 11.27 0.85 1.27; C 4.41 2.34 4.59; C 4.76 2.32 3.30; C 4.37 3.32 2.26; C -1.48 9.61 3.98; C -1.54 9.49 2.65; C -0.36 9.06 1.83; C 5.35 9.37 2.71; C 5.47 10.51 3.69; C 5.21 10.39 5.00; C 6.60 1.48 0.90; C 5.85 0.22 0.93; C 4.41 0.22 0.99; C 10.26 7.42 0.90; C 9.52 6.16 0.93; C 8.07 6.16 0.99; C -2.21 5.83 3.86; C -1.18 5.94 3.02; C -0.98 5.16 1.75; C 1.46 11.77 3.86; C 2.49 11.88 3.02; C 2.69 11.10 1.75; C 8.15 3.66 3.98; C 8.09 3.54 2.65; C 9.27 3.12 1.83; C 5.23 5.83 4.36; C 5.77 6.00 3.14; C 4.94 6.28 1.93; C 2.23 8.11 3.31; C 2.40 7.81 2.00; C 1.64 6.79 1.27; C 1.56 -0.11 4.36; C 2.10 0.06 3.14; C 1.27 0.34 1.93"}}], "denser_layers": "The search stopped once further copies bound over 3.5 eV more weakly than a lone one on PET-MAD. Beyond 12 in the cell further copies bind over 3.5 eV more weakly than a lone one in rev-vdW-DF2, so those rows are forced packings. A real layer may saturate well before that, or take up more by rebuilding the face further.", "whether_the_methods_agree_on_further_copies": {"margin_eV": 0.05, "on_each_member's_sign": {"agree": 7, "disagree": 0}, "on_each_pair's_order": {"agree": 18, "disagree": 0, "too_close_to_tell": 3}}, "doubts": ["Some of these results are doubtful; see the notes after them."], "notes_on_the_results": {"doubts": ["With 12, 13, 14 in the cell, atoms of the slab move by up to 1.6 Å, which the listed structures don't show. So those energies include a lifting of atoms or a rebuilding of the face, which wasn't searched for itself. They can lie several eV a cell above the lowest, so no further copy's energy is listed between such a row and the next."]}, "run_times": ["a search for a fragment's layers with the learned potential PET-MAD (208 atoms): 12,442 s on 16 vCPUs (AMD EPYC).", "anneals by molecular dynamics, and relaxations with a learned potential, and not DFT, 10 runs (104 to 208 atoms): 110 to 146 s each on one shared H100.", "relaxations with a learned potential, and not DFT, 10 runs (104 to 208 atoms): 1 to 4 s each on one shared H100.", "rev-vdW-DF2 relaxation of a slab in our DFT code, 41 runs (96 to 208 atoms): 43 to 837 s each on 16 vCPUs (AMD EPYC, Intel Xeon).", "rev-vdW-DF2 single point on a slab in our DFT code, with a search for lower electronic states, 12 runs (96 to 208 atoms): 36 to 616 s each on 16 vCPUs (AMD EPYC, Intel Xeon).", "r²SCAN+rVV10 single point on a slab in our DFT code, with a search for lower electronic states, 11 runs (96 to 208 atoms): 139 to 328 s each on 16 vCPUs (AMD EPYC).", "optB88-vdW single point on a slab in our DFT code, with a search for lower electronic states, 11 runs (96 to 208 atoms): 39 to 127 s each on 16 vCPUs (AMD EPYC, Intel Xeon).", "RPBE single point on a slab in our DFT code, with a search for lower electronic states, 11 runs (96 to 208 atoms): 25 to 83 s each on 16 vCPUs (AMD EPYC)."]}